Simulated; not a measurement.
{"formula": "Ca2MgWO6", "space_group": "I4/m", "property": "relaxed structure and formation energy", "method": {"name": "r²SCAN", "program": "dft", "known_error": "On oxides and halides in our tests, it missed measured formation enthalpies by 0.07 eV per atom and volumes by 1% on average. Its competing phases and elements may have used any of our builds. Put on one zero, their energies agreed within 0.13 meV per atom in nine of ten, but about one magnetic run in fifty ended in another state."}, "notes": ["A learned potential took the relaxation's first steps, and DFT finished it. No distortion of lower symmetry was looked for, except any that an order of spins or orbitals brings, so the crystal may be unstable against one.", "The values with spin–orbit coupling rest on a further run, with no atom moved. All the others leave it out.", "The hull is built from a list of measured and predicted phases of these elements, in the same method. Most of those were relaxed by a learned potential and then loosely by DFT, which in a few left the potential's cell as it was.", "In our tests the cohesive energies of 22 transition metals missed by 0.4 eV per atom on average, and a compound carries its elements' errors in proportion.", "A label such as O1 counts that element's sites, in the structure's order.", "The formation energy is relative to fcc Ca, hcp Mg, bcc W and O₂ molecules.", "In a wide-gap oxide of Ti, V, Nb, Ta, Mo or W, the gap in r²SCAN is typically 0 to 15% below the measured edge of absorption, by our tests."], "caution": "Some of these results are doubtful; see the notes after them.", "values": {"formation_energy_eV_per_atom": -2.98, "energy_above_hull_meV_per_atom": 33, "cohesive_energy_eV_per_atom": 6.07, "band_gap_eV": 3.68, "gap_is_direct": true, "least_direct_gap_eV": 3.68, "density_g_per_cm3": 5.51, "volume_Å3_per_atom": 11.57, "magnetic_order": "none", "formation_energy_with_spin_orbit_eV_per_atom": -2.975, "band_gap_with_spin_orbit_eV": 3.64, "least_direct_gap_with_spin_orbit_eV": 3.65, "dimensions_of_bonding": 3, "is_polar": false, "nearest_neighbours_Å": {"W–O": 1.91, "Mg–O": 2.01, "Ca–O": 2.43}, "neighbours": {"Ca": "12 O (4 at 2.43, 4 at 2.72 and 4 at 3.11 Å) [distorted CaO₁₂ cuboctahedron]", "Mg": "6 O (2 at 2.01 and 4 at 2.05 Å) [MgO₆ octahedron]", "W": "6 O at 1.91 Å [WO₆ octahedron]", "O1": "1 W at 1.91 Å, 1 Mg at 2.01 Å and 4 Ca at 2.72 Å", "O2": "1 W at 1.91 Å, 1 Mg at 2.05 Å and 4 Ca (2 at 2.43 and 2 at 3.11 Å)"}, "shortest_distances_of_other_pairs_Å": {"Ca–Mg": 3.35, "Ca–W": 3.35, "Ca–Ca": 3.84, "Mg–W": 3.84}, "lowest_mixture_of_other_formulas": [{"formula": "Ca3WO6", "space_group": "R-3", "share_of_atoms": 0.5, "formation_energy_eV_per_atom": -3.067, "structure_is_from": "the Materials Project"}, {"formula": "CaWO4", "space_group": "I4_1/a", "share_of_atoms": 0.3, "formation_energy_eV_per_atom": -2.876, "structure_is_from": "the Materials Project"}, {"formula": "MgO", "space_group": "Fm-3m", "share_of_atoms": 0.2, "formation_energy_eV_per_atom": -2.973, "structure_is_from": "the Materials Project"}], "energy_above_that_mixture_meV_per_atom": 11}, "measured": ["Measured on Ca2MgWO6 (P21/c): volume 11.60 Å³/atom (293 K, diffraction)."], "structure": {"cell": {"a": 5.43, "c": 7.849}, "sites": [["Ca", "4d", 0, 0.5, 0.25], ["Mg", "2a", 0, 0, 0], ["W", "2b", 0, 0, 0.5], ["O", "4e", 0, 0, 0.2565], ["O", "8h", 0.1948, 0.3238, 0]], "relaxed_in": "r²SCAN", "before_relaxation": {"source": "a calculated one from the Open Quantum Materials Database", "space_group": "I4/m", "cell": {"a": 5.43, "c": 7.832}, "sites": [["Ca", "4d", 0, 0.5, 0.25], ["Mg", "2a", 0, 0, 0], ["W", "2b", 0, 0, 0.5], ["O", "4e", 0, 0, 0.2543], ["O", "8h", 0.1927, 0.322, 0]]}}, "notes_on_the_results": {"notes": ["Through its 12 O, Ca shares faces with 6 Ca, 4 Mg and 4 W, and corners with 12 Ca. Through its 6 O, Mg shares faces with 8 Ca, and corners with 6 W. Through its 6 O, W shares faces with 8 Ca, and corners with 6 Mg.", "The crystal lies 33 meV per atom above another structure of this formula, a measured one (COD 2013468) in space group P2_1/c. That structure has a formation energy of −3.013 eV per atom and 11.6 Å³ per atom, and is listed with 20 atoms in its primitive cell. On its own mesh of k-points, that structure's gap is 3.8 eV in r²SCAN.", "The Ca₃WO₆ in the mixture lies 8 meV per atom below a measured form, which is in space group P2_1/c (COD 1563081).", "No moments survive from a start with parallel spins.", "The band gap is direct, at the zone-boundary point k = (0.5, 0.5, 0). The valence bands are as high at a point near k = (0.29, 0.29, 0), to within 0.01 eV. Here k is in the reciprocal axes of the conventional cell."]}, "run_times": {"relaxation_and_ground_state": ["The learned potential PET-MAD, first guess at the structure, which DFT may not use (10 atoms): 15 s on 4 vCPUs (AMD EPYC).", "r²SCAN single point, 3 runs (10 atoms): from 6 s (4×4×4 k-mesh) to 13 s (7×7×7 k-mesh) on 4 vCPUs (Intel Xeon), summing to 28 s.", "r²SCAN relaxation (10 atoms, 75 k-points, 4 steps): 8 s on 4 vCPUs (Intel Xeon).", "r²SCAN single point with band energies, 3 runs (10 atoms, 75 k-points): from 7 s (bands at 28 k-points) to 10 s (bands at 82 k-points) on 4 vCPUs (Intel Xeon), summing to 24 s.", "r²SCAN+SOC single point with band energies (10 atoms, 4×4×4 k-mesh, bands at 9 k-points): 17 s on 4 vCPUs (Intel Xeon).", "Together these used 6.1 vCPU-minutes."]}}